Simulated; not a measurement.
{"material": "amorphous SiO₂/largely crystalline HfO₂ with an oxide layer of 75% P and 25% Nd", "family": "dipole layers between amorphous silica and largely crystalline hafnia", "design": {"dopant": "P", "codopant": "Nd", "share": 25}, "added_cations_1e14_per_cm2": {"Nd": 1.81, "P": 5.44}, "method": "Learned potentials made this structure. NEP89 quenched the two films, and PET-MAD relaxed them, and then, with every mass set to 25 u, melted the middle of the stack at 5000 K, held it at 3200 K for 4.5 ps, cooled it to 1400 K in 9 ps and then to 100 K, and relaxed it. r²SCAN in our DFT code at 500 eV (PAW, Γ point, dipole correction) then relaxed it for up to 12 steps, towards 0.12 eV/Å. Atoms tagged 0 stayed where the potentials put them, and those tagged 2 moved as one body. The undoped stacks' and crystalline oxides' values were calculated beforehand in our DFT code, with the same PAW files. A threshold shift is the vacuum step of a blank, which is the same stack with a layer of HfO₂, less this stack's. The learned potential is poor for open 4f shells, so it melted La in place of Nd, and only the DFT relaxation tells the two apart. There Nd is trivalent, with its 4f electrons held in the core, so their levels are left out of the gap. In trials with P alone, no chain of bonds joined the silica to the hafnia in 3 of 16 cells. The shift of such a cell is that of two separate faces with the oxide between them, and not of a bonded gate stack.", "check_against_measurements": "This method missed its check: for six elements, differences between mean shifts were 0.32 V off, where 0.25 was allowed and predicting no change gives 0.44. That supports a large change's direction, and not its size. The other quantities are unchecked. No measured shift was compared for Nd. No measured shift was compared for P.", "limits": "There is no silicon channel, gate metal or fixed charge, and the layer was put at the interface by hand. The potentials have no explicit long-range electrostatics. PET-MAD's energies favour large dipoles more than r²SCAN's do, so it probably exaggerates differences between layers. The slab's free faces can set its gap. The melt's height is fixed by an assumed volume for each oxide, which the added thickness mostly repeats.", "note": "This is one small glass. Its step scatters from glass to glass by 0.6 to 1.2 V, depending on the layer, so only the mean of many is a prediction. A state's shares are as our DFT code divides it among the atoms, and another division would give other shares.", "caution": "Some of these results are doubtful; see the notes after them.", "zero_of_the_shifts": "The blank only adds HfO₂ to HfO₂, which should shift nothing, yet its vacuum step lies 0.26 ± 0.05 V from that of the stack with no layer, for an unknown cause. So the zero of these shifts is unsure by about that much, and those from the blank were mostly more negative than the measured ones.", "threshold_shift_of_all_cells_V": {"mean": -0.706, "standard_error": 0.099, "cells": 126, "mean_from_the_stack_with_no_layer": -0.432}, "r2SCAN": {"vacuum_step_hafnia_less_silica_eV": -1.385, "slab_gap_eV": 4.235, "highest_filled_state_shares": {"Si": 0.0, "O": 0.93, "Hf": 0.06, "P": 0.0, "Nd": 0.0}, "lowest_empty_state_shares": {"Si": 0.0, "O": 0.39, "Hf": 0.61, "P": 0.0, "Nd": 0.0}, "threshold_shift_V": -0.019, "largest_force_left_eV_per_angstrom": 0.543, "dopants": {"Nd": {"effective_coordination_number": 5.74, "oxygen_bond_angstrom": 2.444, "share_of_its_oxygens_on_Si": 0.38, "share_of_its_oxygens_on_Hf": 0.46}, "P": {"effective_coordination_number": 3.91, "oxygen_bond_angstrom": 1.538, "share_of_its_oxygens_on_Si": 0.09, "share_of_its_oxygens_on_Hf": 0.74}}, "Si_O_Si_bridges": 45, "oxygens_on_one_Si": 6, "O_O_bonds": 0}, "structure_from_the_learned_potentials": {"cell_angstrom": [10.5, 10.5, 30.0], "elements": "Si O Si O O Si Si O Si O O O O Si O Si O O O O Si O Si O O Si Si Si O O O O Si O O Si O O O Si O O O Si O Si O O O O O O O Si Si O O O O O O O Si Si Si O Si O O Si O O O Hf O O O Hf Hf O Hf O O O O O O O O O O Hf O O O Hf O O O Hf O O O O O Hf O O O Hf O Hf O Hf Hf O Hf O O O O O Hf Hf O Hf Hf O O O Hf O Hf Hf O O Hf O O O Hf O Hf Hf O P O O O O P Nd P O O O O O P P O O P O O O O O Nd O", "tags": "00001100011011111111101000011110101011010100110101001100111000000000110012211121221212212221111111212211222122122122121112221111221221122122211111111111111111111111111111", "positions_angstrom": [[4.75, 7.036, 8.644], [2.42, 5.132, 5.898], [0.911, 1.338, 6.163], [9.968, 1.146, 5.394], [8.061, 9.649, 10.97], [7.309, 5.621, 9.379], [4.015, 5.354, 6.276], [6.361, 6.863, 8.854], [9.177, 10.267, 5.827], [10.115, 8.32, 9.674], [5.806, 0.572, 11.786], [8.077, 5.046, 7.997], [1.229, 3.397, 18.631], [4.333, 0.568, 11.05], [6.346, 4.698, 10.385], [1.188, 7.014, 12.927], [2.399, 4.052, 10.641], [0.043, 6.289, 12.022], [4.562, 0.81, 9.457], [2.126, 8.748, 9.467], [1.476, 4.629, 9.431], [4.184, 5.686, 7.885], [3.07, 8.314, 10.714], [8.884, 2.545, 8.109], [4.571, 6.675, 5.488], [6.017, 2.934, 6.251], [1.333, 4.062, 6.492], [7.299, 0.594, 11.135], [2.258, 7.596, 11.875], [5.95, 4.033, 16.69], [3.76, 9.607, 11.332], [9.097, 10.41, 7.467], [8.357, 2.92, 12.857], [2.568, 8.235, 5.507], [3.251, 1.643, 11.547], [8.727, 3.839, 7.136], [0.057, 9.754, 11.863], [7.119, 1.212, 9.65], [7.56, 3.459, 6.046], [9.704, 5.198, 11.179], [10.188, 4.301, 6.498], [8.256, 1.549, 11.998], [1.618, 2.688, 5.657], [0.97, 7.788, 8.86], [1.444, 6.258, 9.124], [9.634, 9.617, 10.523], [4.386, 8.223, 7.584], [8.916, 2.407, 14.305], [6.209, 0.022, 7.503], [9.884, 0.563, 9.823], [0.701, 8.116, 7.325], [10.209, 9.089, 5.307], [10.466, 4.406, 9.974], [2.995, 3.2, 11.93], [6.171, 10.5, 5.873], [0.667, 1.459, 7.763], [8.487, 5.991, 10.449], [4.469, 3.838, 12.15], [4.146, 7.27, 10.105], [5.818, 1.536, 5.412], [7.659, 10.104, 5.297], [1.819, 3.884, 8.013], [4.148, 8.184, 5.961], [5.887, 1.155, 8.613], [1.2, 8.951, 6.021], [4.926, 4.071, 5.858], [9.696, 1.158, 8.353], [5.078, 9.391, 5.372], [9.354, 4.021, 12.237], [5.903, 4.615, 11.986], [1.77, 10.483, 6.033], [5.759, 2.565, 7.822], [4.362, 4.392, 20.861], [4.322, 2.545, 24.279], [0.322, 9.548, 22.69], [6.832, 3.9, 21.019], [10.497, 9.798, 18.791], [5.351, 6.13, 20.629], [6.988, 7.795, 23.176], [0.599, 6.486, 18.639], [4.325, 6.043, 24.278], [3.179, 0.795, 24.7], [6.291, 2.571, 18.769], [5.621, 7.793, 24.648], [9.388, 1.596, 20.169], [0.324, 6.047, 22.69], [5.572, 9.547, 22.692], [6.903, 3.613, 12.837], [0.369, 4.294, 24.645], [8.098, 2.545, 22.887], [8.1, 6.045, 22.885], [2.606, 7.39, 18.994], [10.05, 0.698, 16.347], [9.613, 4.361, 20.491], [6.507, 5.781, 19.122], [8.199, 3.192, 19.742], [6.75, 0.731, 21.049], [1.274, 0.829, 20.999], [8.428, 4.295, 24.698], [8.436, 0.701, 15.379], [5.57, 2.546, 22.692], [3.18, 7.796, 24.7], [2.572, 9.382, 18.433], [1.68, 7.452, 20.842], [0.319, 2.544, 22.687], [9.574, 2.544, 24.275], [3.178, 4.296, 24.703], [1.57, 4.384, 21.161], [5.62, 4.294, 24.648], [9.577, 9.544, 24.278], [2.024, 1.131, 17.07], [9.573, 6.044, 24.275], [0.372, 0.796, 24.647], [7.295, 5.555, 17.443], [1.737, 4.295, 23.174], [2.85, 9.546, 22.888], [0.649, 2.795, 20.541], [5.573, 6.044, 22.691], [4.364, 0.592, 19.999], [6.612, 7.812, 21.118], [8.415, 4.054, 18.011], [8.431, 0.797, 24.703], [4.324, 9.545, 24.277], [6.987, 0.795, 23.177], [4.296, 7.723, 19.998], [10.136, 10.078, 20.62], [10.465, 6.362, 20.662], [2.783, 3.823, 16.68], [2.848, 2.546, 22.889], [2.851, 6.044, 22.888], [5.116, 2.653, 20.594], [5.62, 0.797, 24.65], [1.737, 0.794, 23.173], [5.747, 9.583, 20.549], [7.359, 1.962, 16.574], [8.099, 9.545, 22.894], [1.739, 7.795, 23.174], [3.56, 2.751, 18.891], [8.43, 7.792, 24.702], [0.371, 7.796, 24.646], [6.986, 4.295, 23.174], [0.301, 5.316, 16.362], [3.624, 0.667, 18.093], [0.941, 9.851, 17.064], [7.229, 9.719, 16.22], [6.308, 8.92, 17.118], [1.942, 6.073, 13.948], [4.946, 1.658, 16.868], [3.023, 5.275, 18.736], [2.559, 9.316, 15.728], [10.458, 6.524, 17.16], [1.072, 2.701, 15.331], [6.122, 2.577, 17.189], [6.408, 9.38, 18.577], [0.919, 0.336, 13.983], [4.356, 7.771, 14.774], [8.942, 6.698, 17.394], [9.547, 8.07, 20.758], [0.049, 9.757, 13.422], [2.644, 3.886, 18.212], [9.097, 9.885, 13.94], [6.384, 7.436, 16.875], [3.678, 8.347, 15.976], [0.511, 8.296, 13.744], [0.463, 7.886, 16.643], [3.363, 7.238, 16.989], [4.776, 9.358, 16.755], [2.261, 3.293, 13.374], [3.985, 5.429, 14.426], [5.637, 5.901, 12.889]]}, "structure_after_r2SCAN": {"cell_angstrom": [10.5, 10.5, 30.0], "elements": "Si O Si O O Si Si O Si O O O O Si O Si O O O O Si O Si O O Si Si Si O O O O Si O O Si O O O Si O O O Si O Si O O O O O O O Si Si O O O O O O O Si Si Si O Si O O Si O O O Hf O O O Hf Hf O Hf O O O O O O O O O O Hf O O O Hf O O O Hf O O O O O Hf O O O Hf O Hf O Hf Hf O Hf O O O O O Hf Hf O Hf Hf O O O Hf O Hf Hf O O Hf O O O Hf O Hf Hf O P O O O O P Nd P O O O O O P P O O P O O O O O Nd O", "tags": "00001100011011111111101000011110101011010100110101001100111000000000110012211121221212212221111111212211222122122122121112221111221221122122211111111111111111111111111111", "positions_angstrom": [[4.75, 7.036, 8.644], [2.42, 5.132, 5.898], [0.911, 1.338, 6.163], [9.968, 1.146, 5.394], [8.025, 9.542, 10.818], [7.285, 5.619, 9.358], [4.015, 5.354, 6.276], [6.361, 6.863, 8.854], [9.177, 10.267, 5.827], [10.102, 8.258, 9.643], [5.786, 0.342, 11.758], [8.077, 5.046, 7.997], [1.381, 3.782, 17.872], [4.332, 0.577, 11.044], [6.329, 4.732, 10.407], [1.192, 6.772, 12.738], [2.426, 4.114, 10.59], [0.105, 5.934, 11.905], [4.566, 0.765, 9.444], [2.104, 8.815, 9.386], [1.512, 4.663, 9.385], [4.184, 5.686, 7.885], [3.003, 8.39, 10.664], [8.884, 2.545, 8.109], [4.571, 6.675, 5.488], [6.017, 2.934, 6.251], [1.333, 4.062, 6.492], [7.259, 0.451, 11.117], [2.087, 7.614, 11.712], [6.032, 4.296, 15.91], [3.529, 9.726, 11.351], [9.097, 10.41, 7.467], [8.304, 2.85, 12.637], [2.568, 8.235, 5.507], [3.533, 1.857, 11.559], [8.727, 3.839, 7.136], [-0.008, 9.649, 11.832], [7.097, 1.219, 9.696], [7.56, 3.459, 6.046], [9.66, 5.116, 10.932], [10.188, 4.301, 6.498], [8.209, 1.295, 12.134], [1.618, 2.688, 5.657], [0.97, 7.788, 8.86], [1.513, 6.288, 9.113], [9.606, 9.562, 10.448], [4.386, 8.223, 7.584], [9.208, 2.628, 13.965], [6.209, 0.022, 7.503], [9.884, 0.533, 9.818], [0.701, 8.116, 7.325], [10.209, 9.089, 5.307], [10.469, 4.414, 9.73], [2.99, 3.344, 11.935], [6.171, 10.5, 5.873], [0.667, 1.459, 7.763], [8.504, 6.059, 10.337], [4.345, 4.227, 12.316], [4.151, 7.386, 10.099], [5.818, 1.536, 5.412], [7.659, 10.104, 5.297], [1.819, 3.884, 8.013], [4.148, 8.184, 5.961], [5.887, 1.155, 8.613], [1.2, 8.951, 6.021], [4.926, 4.071, 5.858], [9.696, 1.158, 8.353], [5.078, 9.391, 5.372], [9.071, 3.862, 11.706], [5.949, 4.607, 12.027], [1.77, 10.483, 6.033], [5.759, 2.565, 7.822], [4.53, 4.555, 20.228], [4.426, 2.716, 23.512], [0.426, 9.72, 21.924], [7.007, 3.996, 20.214], [10.642, 9.839, 18.113], [5.348, 6.356, 19.842], [7.092, 7.966, 22.409], [0.727, 6.633, 17.97], [4.428, 6.214, 23.511], [3.283, 0.966, 23.934], [6.414, 2.742, 17.915], [5.725, 7.964, 23.882], [9.515, 1.742, 19.36], [0.428, 6.218, 21.923], [5.676, 9.718, 21.925], [6.757, 3.315, 12.656], [0.473, 4.466, 23.878], [8.202, 2.716, 22.12], [8.204, 6.216, 22.118], [2.616, 7.773, 18.293], [9.948, 1.089, 16.18], [9.72, 4.502, 19.681], [6.522, 5.929, 18.338], [8.328, 3.316, 18.9], [6.844, 0.9, 20.288], [1.374, 1.013, 20.236], [8.532, 4.466, 23.931], [8.662, 0.795, 14.824], [5.673, 2.717, 21.925], [3.284, 7.967, 23.933], [2.678, 9.709, 17.713], [1.702, 7.71, 20.138], [0.423, 2.715, 21.921], [9.678, 2.715, 23.508], [3.282, 4.467, 23.936], [1.684, 4.541, 20.4], [5.724, 4.465, 23.881], [9.68, 9.715, 23.512], [2.025, 1.498, 16.477], [9.677, 6.215, 23.509], [0.476, 0.967, 23.881], [7.421, 5.781, 16.7], [1.841, 4.466, 22.408], [2.954, 9.717, 22.121], [0.756, 2.973, 19.78], [5.676, 6.216, 21.924], [4.488, 0.819, 19.199], [6.641, 7.954, 20.367], [8.543, 4.256, 17.182], [8.534, 0.968, 23.936], [4.428, 9.716, 23.51], [7.091, 0.966, 22.41], [4.309, 8.021, 19.308], [10.221, 10.241, 19.876], [10.502, 6.547, 19.946], [3.001, 4.306, 16.094], [2.951, 2.717, 22.123], [2.955, 6.215, 22.122], [5.285, 2.848, 19.84], [5.724, 0.968, 23.883], [1.84, 0.965, 22.406], [5.778, 9.758, 19.824], [7.314, 2.131, 15.629], [8.203, 9.716, 22.128], [1.843, 7.966, 22.407], [3.678, 3.061, 18.237], [8.534, 7.963, 23.935], [0.475, 7.967, 23.88], [7.09, 4.466, 22.407], [0.218, 5.619, 15.7], [3.697, 0.959, 17.333], [0.997, 10.222, 16.328], [7.405, 9.949, 15.756], [6.434, 9.076, 16.482], [2.112, 5.955, 13.705], [4.908, 2.002, 16.059], [3.25, 5.628, 18.204], [2.744, 9.736, 15.101], [10.52, 6.838, 16.56], [0.897, 3.377, 15.163], [6.174, 2.803, 16.345], [6.53, 9.372, 17.969], [0.314, -0.201, 14.231], [4.406, 8.092, 14.08], [9.022, 7.052, 16.844], [9.555, 8.212, 20.054], [-0.361, 9.272, 13.31], [2.842, 4.263, 17.622], [8.664, 9.434, 13.61], [6.447, 7.61, 16.089], [3.808, 8.698, 15.307], [0.177, 7.844, 13.504], [0.67, 8.13, 16.08], [3.484, 7.545, 16.288], [4.944, 9.622, 16.106], [1.993, 3.239, 13.188], [4.236, 5.748, 14.412], [6.106, 5.825, 13.031]]}, "notes_on_the_results": {"known_limit": "Where our DFT code holds a lanthanide's 4f shell in the core, it uses pslibrary's PAW files with an added f projector. That projector was set by agreement with VASP, so a repeat in VASP isn't wholly independent. "}, "run_times": ["melt and quench of 2 cells with the learned potential PET-MAD, 64 runs (170 atoms): 2,519 to 5,143 s each on 4 vCPUs (AMD EPYC, Intel Xeon).", "r²SCAN relaxation in our DFT code, 127 runs (170 atoms): 147 to 1,183 s each on 16 vCPUs (AMD EPYC, Intel Xeon).", "HSE06 single point in our DFT code, 4 runs (170 atoms): 701 to 963 s each on 16 vCPUs (Intel Xeon).", "r²SCAN relaxation in our DFT code (170 atoms): 905 s on 16 vCPUs (Intel Xeon)."]}